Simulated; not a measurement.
{"formula": "AcBi3S6", "space_group": "P2_1/m", "property": "point defect", "of": {"defect": "Ac vacancy"}, "method": {"name": "HSE06 supercell at one k-point, with the atoms held where r²SCAN+rVV10 left them after a search in PBEsol, and corrected for its size", "program": "VASP 6.6.1, with our DFT code for the band gap and the permittivities, and pydefect 0.10.1 for the correction", "known_error": "This sort of defect wasn't checked systematically, but donors' levels deeper than 0.1 eV were 0.3 eV from measured ones on average, and anion vacancies' 0.5 eV."}, "notes": ["Charges from +1 to −3 were calculated, in a supercell of 60 atoms whose images lie 11.6 Å apart. There, at one mean-value k-point, away from Γ, VASP relaxed 37 defect structures with PBEsol, and then, with r²SCAN+rVV10, the best at each charge that the defect held. A relaxation stops, often at its first step in the second functional, once it is predicted to gain under 4 meV more in the first or 8 meV in the second, and that gain is counted. One that runs out of steps may have up to 50 meV left. The size correction (after Kumagai and Oba) uses a static permittivity of 22 to 51 by axis.", "At a charge of −1 or above, the vacancy's holes can bond the anions around it in many ways. So further starting structures brought those anions together, or moved one towards the empty site. The most promising new structures, if any, were also relaxed in r²SCAN+rVV10, and count where it finds them clearly lower. A still lower one isn't ruled out.", "Only the nearest neighbours are listed, so longer bonds may be left out.", "The remaining notes are on the crystal's structure and ground state.", "Without spin–orbit coupling, the gap in r²SCAN+rVV10 of a compound of Pb, Bi or Po can be far wider than the real one, as it is in PbTe and Bi₂Te₃.", "With spin–orbit coupling a gap in r²SCAN+rVV10 is usually too narrow, so it needn't be nearer the real one than the gap without."], "caution": "Some of these results are doubtful; see the notes after them.", "values": {"host_band_gap_eV": 2.04, "stable_charges": null, "transition_levels": [{"charges": "+1/-1", "above_valence_band_eV": null, "below_conduction_band_eV": null}, {"charges": "-1/-3", "above_valence_band_eV": 0.87, "below_conduction_band_eV": 1.17}]}, "structure": {"cell": {"a": 11.604, "b": 4.088, "c": 11.766, "beta": 107.63}, "sites": [["Bi", "2e", 0.0551, 0.25, 0.1645], ["Bi", "2e", 0.3445, 0.25, 0.9042], ["Bi", "2e", 0.814, 0.25, 0.5206], ["Ac", "2e", 0.4545, 0.25, 0.3059], ["S", "2e", 0.0256, 0.25, 0.3835], ["S", "2e", 0.0996, 0.25, 0.9259], ["S", "2e", 0.3816, 0.25, 0.5353], ["S", "2e", 0.5745, 0.25, 0.8969], ["S", "2e", 0.6994, 0.25, 0.2486], ["S", "2e", 0.7572, 0.25, 0.7247]], "relaxed_in": "r²SCAN+rVV10", "starting_structure": "a calculated one from the Open Quantum Materials Database"}, "ground_state": {"method": "r²SCAN+rVV10", "program": "our DFT code", "energy_above_hull_meV_per_atom": 0, "magnetic_order": "none"}, "notes_on_the_results": {"notes": ["VASP then ran HSE06 on five of the defect's structures and on the perfect cell, with the atoms held. Those are the states that were stable in r²SCAN or might become so, and the hybrid hasn't tested any other charge. The valence-band top is the perfect cell's highest level, moved by r²SCAN's step from its k-point to the true top, and the gap of 2.0 eV is HSE06's by our DFT code. These values leave out spin–orbit coupling, which narrows the ground state's gap by 0.62 eV.", "As the Fermi level rises through the gap, the defect's charge seems to go from +1 to −1, then −3. (+1/−1) isn't settled: at a charge of 0, its hole might trap itself in so polar a crystal, and no distortion that would trap it was calculated. Whatever that state's energy, the charges +1 and −1 cross 0.72 eV above the valence-band top and 1.32 eV below the conduction-band bottom, so the acceptor level is at least that deep. The charge of +1 may not be stable at all, since the state at a charge of 0 may lie lower. (−1/−3) lies 0.87 eV above the valence-band top and 1.17 eV below the conduction-band bottom. It takes more than one electron at once (negative U), and there the charge −2 lies 0.74 eV higher.", "Counting from the valence-band top, the study from r²SCAN+rVV10's energies, in the same gap, has (+1/−1) unsettled at 0.72 eV; (−1/−3) at 0.80 eV.", "At a charge of −3, its 8 nearest S (at first 3.02 to 3.13 Å away) move about 0.1 Å outwards. At a charge of −1, one S atom nearby moves 1.1 Å towards the site, and then has 1 S at 2.10 Å, while one other S atom moves 0.6 Å towards the site. At a charge of +1, one S atom nearby moves 2.6 Å, into the empty site, and then has 2 S at 2.10 Å.", "These further numbers aren't settled. By HSE06's own states, at +1, 0, −1, −2 and −3, (0/−1) lies 0.15 eV inside the valence band.", "The study in r²SCAN has these doubts, which the hybrid hasn't tested. With the Fermi level at the valence-band top, Bi on Ac's site and a distant vacancy of Bi together cost 1.0 eV less, so there this vacancy may turn into such a pair."]}, "run_times": {"this_property": ["Our DFT code, r²SCAN single point, 2 runs (20 atoms): 63 s (18 k-points) and 72 s (84 k-points) on 4 vCPUs (Intel Xeon).", "Our DFT code, r²SCAN single point with band energies, 3 runs (20 atoms, 18 k-points): from 47 s (bands at 35 k-points) to 75 s (bands at 67 k-points) on 4 vCPUs (Intel Xeon), summing to 3.2 min.", "Our DFT code, r²SCAN single point with band energies (20 atoms, 48 k-points, bands at 4 k-points): 26 s on 16 vCPUs (Intel Xeon).", "Our DFT code, HSE06 single point with band energies (20 atoms, 15 k-points, bands at 3 k-points): 1.9 min on 32 vCPUs (Intel Xeon).", "Our DFT code, r²SCAN DFPT Γ-point phonons, permittivity and Born charges with their ground state (20 atoms, 36 k-points, 144-point k-mesh for the field's response in a reduced basis): 36 min on 16 vCPUs (Intel Xeon).", "Our DFT code, r²SCAN DFPT permittivity and Born charges with their ground state (20 atoms, 120 k-points, 384-point k-mesh for the field's response in a reduced basis): 20 min on 16 vCPUs (Intel Xeon).", "pydefect, finite-size charge corrections, 51 runs: 2 to 4 s each on 4 vCPUs (AMD EPYC), summing to 2.0 min.", "Its runs, timed or not, include those on the perfect crystal, and the semilocal search for the defect's structures."]}}